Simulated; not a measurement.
{"formula": "CH4ON2", "space_group": "P-42_1m", "property": "band gap under pressure", "method": {"name": "r²SCAN+rVV10, from cells of slightly less and more volume with the shape and atoms relaxed, at 0 K", "program": "dft", "known_error": "In our tests of r²SCAN on nine mostly stiff crystals without moments, the gap's dE/d ln V was on average 1.0 eV from the measured one and its dE/dP 7 meV per GPa, though a soft crystal's error per GPa can be many times that."}, "notes": ["Its molecules, chains or layers are only weakly bound to one another, so the modulus, and any slope per GPa, is rough.", "The remaining notes are on the crystal's structure and ground state.", "In a crystal of molecules, the gap in r²SCAN+rVV10 was typically 35 to 45% narrower than by G₀W₀ in our tests."], "caution": "Some of these results are doubtful; see the notes after them.", "structure": {"cell": {"a": 5.465, "c": 4.654}, "sites": [["C", "2c", 0, 0.5, 0.1782], ["H", "4e", 0.1471, 0.6471, 0.5449], ["H", "4e", 0.2629, 0.7629, 0.2211], ["O", "2c", 0, 0.5, 0.9065], ["N", "4e", 0.1485, 0.6485, 0.3275]], "relaxed_in": "r²SCAN+rVV10", "starting_structure": "a measured one from the Crystallography Open Database"}, "values": {"gap_slope_with_pressure_meV_per_GPa": 72.2, "gap_slope_with_log_volume_eV": -1.34, "least_direct_gap_slope_with_log_volume_eV": -1.34, "hydrostatic_bulk_modulus_GPa": 18.6}, "measured": ["Measured: bulk modulus 11.2 GPa (298 K, adiabatic).", "Measured: bulk modulus 11.1 GPa (293 K, adiabatic)."], "ground_state": {"method": "r²SCAN+rVV10", "program": "dft", "energy_above_hull_meV_per_atom": 2, "band_gap_eV": 5.5, "magnetic_order": "none"}, "notes_on_the_results": {"notes": ["With 2% less and more volume (steps of 0.02 in ln V), and the shape and atoms relaxed, the pressure changes by +0.40 and −0.34 GPa, which is a bulk modulus of 18.6 GPa. Each 1% of volume changes a by 0.45% and c by 0.11%.", "The r²SCAN+rVV10 gap changes by +27 meV when squeezed and by −27 meV when stretched, so dE/d ln V is −1.34 eV and dE/dP is 72.2 meV per GPa.", "The gap stays direct, so the least direct gap has nearly the same slope.", "Its elastic constants didn't settle whether the structure is mechanically stable, and these results are for it with its symmetry kept.", "The remaining notes are on the crystal's structure and ground state.", "Learned potentials relaxed some other structures of this formula and put them higher, and DFT didn't calculate them, so one may still be lower."]}, "run_times": {"this_property": ["r²SCAN+rVV10 relaxation in a fixed cell, 5 runs (16 atoms, 256 k-points): from 7 s (2 steps) to 13 s (5 steps) on 16 vCPUs (AMD EPYC), summing to 46 s.", "r²SCAN+rVV10 single point with band energies, 3 runs (16 atoms, 72 k-points, bands at 24 k-points): 7 s each on 4 vCPUs (AMD EPYC), summing to 21 s.", "Together these used 14 vCPU-minutes."]}}